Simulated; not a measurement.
{"formula": "Pd4InSb12", "space_group": "Im-3", "property": "orbital make-up of the electronic states", "method": {"name": "r²SCAN+rVV10, with Löwdin's projections of the states", "program": "our DFT code", "known_error": "In our tests on 61 crystals, our DFT code and VASP agreed within 0.05 eV on a centre and 1 point on a share nine times in ten, but another choice of orbitals often changes a share by 10 to 60% of itself, and typically moves a centre by 0.1 eV, or by 0.3 for an early metal's d and 0.7 for a metal's p."}, "notes": ["Our DFT code projects the states on free atoms' orbitals, made orthogonal by Löwdin's method, and our own script averages over energy, so counts and shares are approximate.", "A shell's centre is the mean energy of the middle 80% of its filled states, over all its element's atoms, and its marks are the means around their 10% and 90% points. Its count includes its share of the bonds, so a formally empty shell has one too.", "Energies are from the Fermi level, and states are counted down to −12 eV, or −17 for In 5s, In 5p, Sb 5s and Sb 5p. A shell may have gaps between its marks, so its centre is a mean and needn't be a level. Weight in a distant band can pull a mark far out, and the centre too.", "Densities of states are of both spins, and are converged to about 5%, except beside narrow peaks and in dips. Those at the Fermi level are averaged over about 0.1 eV, so beside a steep edge they take in its tail.", "The rest of the states lies in shells that aren't named, such as most elements' outer s, or in no orbital, as between the atoms. Most metals' empty p shells aren't projected on, so their neighbours' counts and shares take in part of that weight.", "These states are calculated without spin–orbit coupling, which would split In 5p and Sb 5p."], "structure": {"cell": {"a": 9.5}, "sites": [["Pd", "8c", 0.25, 0.25, 0.25], ["In", "2a", 0, 0, 0], ["Sb", "24g", 0, 0.1537, 0.3436]], "relaxed_in": "r²SCAN+rVV10", "starting_structure": "a calculated one from the Alexandria database"}, "values": {"filled_shells": {"Pd 4d": {"electrons_per_atom": 9.2, "centre_eV": -4.09, "lower_mark_eV": -5.6, "upper_mark_eV": -2.6}, "In 5s": {"electrons_per_atom": 1.8, "centre_eV": -4.43, "lower_mark_eV": -6.7, "upper_mark_eV": -2.1}, "In 5p": {"electrons_per_atom": 1.3, "centre_eV": null, "lower_mark_eV": null, "upper_mark_eV": -0.2}, "Sb 5s": {"electrons_per_atom": 1.7, "centre_eV": -9.52, "lower_mark_eV": -11.9, "upper_mark_eV": -3.8}, "Sb 5p": {"electrons_per_atom": 3.2, "centre_eV": -3.53, "lower_mark_eV": -7.3, "upper_mark_eV": -1.1}}, "states_at_the_fermi_level_per_eV_per_atom": 0.54, "mean_states_per_eV_per_atom_in_ranges_from_the_fermi_level": {"−1.5 to 0 eV": 0.3, "−0.3 to 0 eV": 0.47, "0 to 0.3 eV": 0.48, "0 to 1.5 eV": 0.5}, "shares_at_the_fermi_level_percent": {"Sb 5p": 58, "Pd 4d": 17, "Sb 5s": 15, "In 5p": 6, "the rest": 4}, "states_at_the_fermi_level_per_eV_per_atom_of_its_element": {"Pd 4d": 0.38, "In 5s": 0.04, "In 5p": 0.54, "Sb 5s": 0.11, "Sb 5p": 0.45}}, "ground_state": {"method": "r²SCAN+rVV10", "program": "our DFT code", "energy_above_hull_meV_per_atom": 53, "magnetic_order": "none"}, "notes_on_the_results": {"notes": ["Part of In 5p lies far down, among the s bands, which pull its lower mark down to −11.1 eV, and can pull its centre too, which comes out at −4.48 eV, so neither is given as a value.", "Within 1.5 eV of the Fermi level the density of states, per eV and atom and averaged over about 0.1 eV, is highest (0.62) at +0.90 eV. Within 1.5 eV of the Fermi level it is lowest (0.084) at −0.90 eV."]}, "run_times": {"this_property": ["Our DFT code, r²SCAN+rVV10 single point with density of states (17 atoms, 6×6×6 k-mesh, 10×10×10 k-mesh for the density of states): 54 s on 16 vCPUs (Intel Xeon)."]}}